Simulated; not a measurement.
{"formula": "Ga2Se3", "space_group": "Cc", "property": "Seebeck coefficient against doping and temperature", "of": {"carriers": "holes"}, "method": {"name": "Boltzmann equation at a constant relaxation time, on HSE06's bands with spin–orbit coupling, as our own script fitted them to its levels and r²SCAN's", "program": "Our DFT code and BoltzTraP2 26.3.1", "known_error": "In our only tests with gaps over 1 eV in r²SCAN, on three oxides and TiCoSb, whose gaps reach 2.2 eV, it fell short of all 14 measured coefficients, typically by a third."}, "notes": ["BoltzTraP2 interpolated the bands from 282 k-points that symmetry leaves distinct, and misses further points near the edges by about 1 meV.", "Each mass is that of one parabolic band with as many holes and the same conductivity or Seebeck coefficient.", "The values without an axis are for grains of all orientations side by side. In so low a symmetry the axes are the conductivity's principal ones, which are found anew at each doping and temperature.", "While one sign of carrier conducts, the coefficient depends on how the relaxation time changes with energy, and not on its length. The second set of values has scattering in proportion to the density of states, which in doped crystals missed measurements by more, nearly always falling short, and sometimes had the wrong sign.", "The highest power factor is sought among the dopings of 10¹⁷ to 10²¹ per cm³ that give the coefficient the carriers' own sign, and leave the Fermi level within 0.5 eV of the gap.", "Doping only moves the Fermi level in the static crystal's bands, which is crude at 10²¹ per cm³. Phonon drag and polarons are left out, and whether the crystal can be so doped or so heated isn't calculated.", "The remaining notes are on the crystal's structure and ground state.", "The gap in r²SCAN is typically 20 to 30% too narrow, by our tests."], "caution": "The crystal's structure or ground state is in some doubt; see the notes after the results.", "structure": {"cell": {"a": 6.727, "b": 11.827, "c": 6.695, "beta": 108.64}, "sites": [["Ga", "4a", 0, 0.0852, 0], ["Ga", "4a", 0.0321, 0.2512, 0.5035], ["Se", "4a", 0.1341, 0.4146, 0.3634], ["Se", "4a", 0.145, 0.2566, 0.8899], ["Se", "4a", 0.1619, 0.0781, 0.3851]], "relaxed_in": "r²SCAN", "starting_structure": "a measured one from the Crystallography Open Database"}, "values": {"net_doping_per_cm3": [1e+18, 1e+19, 1e+20, 1e+21], "seebeck_coefficient_microvolt_per_K": {"300 K": [483, 291, 131, 50], "600 K": [607, 410, 226, 90], "900 K": [678, 480, 288, 124]}, "seebeck_coefficient_with_scattering_by_density_of_states_microvolt_per_K": {"300 K": [397, 207, 56, -6], "600 K": [511, 314, 132, 15], "900 K": [582, 385, 193, 44]}, "seebeck_coefficient_by_axis_microvolt_per_K": {"best conducting": {"300 K": [482, 289, 128, 49], "600 K": [604, 407, 222, 87], "900 K": [672, 475, 282, 115]}, "second": {"300 K": [486, 294, 135, 40], "600 K": [608, 411, 226, 93], "900 K": [688, 490, 298, 147]}, "third": {"300 K": [492, 300, 148, 65], "600 K": [635, 439, 255, 106], "900 K": [708, 510, 317, 144]}}, "conductivity_over_relaxation_time_1e18_per_ohm_m_s": {"300 K": [0.047, 0.46, 3.9, 20], "600 K": [0.032, 0.32, 2.9, 18], "900 K": [0.023, 0.23, 2.2, 16]}, "conductivity_over_relaxation_time_by_axis_1e18_per_ohm_m_s": {"best conducting": {"300 K": [0.11, 1.1, 8.9, 46], "600 K": [0.074, 0.73, 6.6, 41], "900 K": [0.052, 0.52, 4.9, 35]}, "second": {"300 K": [0.022, 0.21, 1.8, 9.2], "600 K": [0.015, 0.15, 1.4, 8.4], "900 K": [0.011, 0.11, 1.1, 7.8]}, "third": {"300 K": [0.0092, 0.09, 0.8, 6.3], "600 K": [0.0073, 0.073, 0.7, 5.6], "900 K": [0.0061, 0.061, 0.59, 5.0]}}, "fermi_level_below_the_valence_band_top_eV": {"300 K": [-0.08, -0.02, 0.07, 0.22], "600 K": [-0.23, -0.11, 0.02, 0.2], "900 K": [-0.42, -0.24, -0.06, 0.17]}, "conductivity_mass_in_electron_masses": {"300 K": [0.6, 0.61, 0.73, 1.4], "600 K": [0.88, 0.89, 0.97, 1.5], "900 K": [1.2, 1.2, 1.3, 1.8]}, "seebeck_mass_in_electron_masses": {"300 K": [0.92, 0.94, 1.1, 1.7], "600 K": [1.2, 1.2, 1.3, 1.6], "900 K": [1.4, 1.4, 1.4, 1.6]}, "highest_power_factor_over_relaxation_time_1e10_W_per_m_K2_s": {"300 K": 6.6, "600 K": 17, "900 K": 26}, "doping_at_that_power_factor_per_cm3": {"300 K": 1e+20, "600 K": 4e+20, "900 K": 5e+20}, "seebeck_coefficient_at_that_power_factor_microvolt_per_K": {"300 K": 125, "600 K": 143, "900 K": 165}, "gap_of_these_bands_eV": 2.05}, "ground_state": {"method": "r²SCAN", "program": "our DFT code", "energy_above_hull_meV_per_atom": 0, "magnetic_order": "none"}, "notes_on_the_results": {"notes": ["The bands are r²SCAN's, corrected by a fit to HSE06's own levels at 39 k-points. Near the edges the fit misses a point that is left out of it by about 4 meV, on average.", "The bands have a gap of 2.05 eV, against a gap of 1.58 eV in r²SCAN with spin–orbit coupling.", "Within 0.3 eV of their top, the valence bands have maxima at Γ (one valley) and at Γ (one valley, 0.25 eV lower).", "The remaining notes are on the crystal's structure and ground state.", "Only estimates put some other structures of this formula higher, so one may still be lower. They rest partly on a stored DFT result in VASP's r²SCAN, shifted by a fit to the scale of our DFT code's r²SCAN, and partly on a structure that a learned potential relaxed, and DFT didn't."]}, "run_times": {"this_property": ["Our DFT code, r²SCAN+SOC single point with band energies, 6 runs (10 atoms, 36 k-points): from 21 s (bands at 9 k-points) to 3.3 min (bands at 95 k-points) on 16 vCPUs (AMD EPYC), summing to 7.8 min.", "Gaussian-process model of a hybrid's correction to the bands, 3 runs: 1 to 2 s each on 4 vCPUs, summing to 5 s.", "Our DFT code, HSE06+SOC single point with band energies, 3 runs (10 atoms, 20 k-points, light settings): from 5.5 min (bands at 9 k-points) to 14 min (bands at 12 k-points) on 16 vCPUs, summing to 27 min.", "BoltzTraP2, band interpolation and Boltzmann transport (10 atoms, 16 bands, 282 irreducible k-points): 6 s on 4 vCPUs (Intel Xeon).", "BoltzTraP2, band interpolation and search for valleys (10 atoms, 16 bands, 282 irreducible k-points): 3 s on 4 vCPUs (AMD EPYC).", "Together these used 9.2 vCPU-hours."]}}